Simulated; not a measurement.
{"formula": "FeCrTe4", "space_group": "P2/m", "property": "electric field gradients and quadrupole couplings", "method": {"name": "r²SCAN+rVV10", "program": "dft", "known_error": "In our tests on 74 crystals, none a known magnet or with a U, 83 quadrupole couplings lay typically 10% from the measured ones, but small ones can be far off, and in four salts with nearly degenerate d orbitals Fe's Mössbauer splittings were mostly 1.6 to 3 times too large."}, "notes": ["The gradients are for atoms at rest. Vzz is the tensor's principal value of largest size. A coupling is the size of eQVzz/h, for the isotope's tabulated quadrupole moment Q (Stone, IAEA, INDC(NDS)-0833, 2021). A site's number counts its element's sites in the structure's order.", "Spin–orbit coupling is left out, which can move the gradients at and beside Te. In our tests it moved some heavy elements' by next to nothing, and Bi's in Bi₂Se₃ by over half.", "The gradients are those of the magnetic state, whose order, uneven filling of the orbitals or slight distortion can give a site a gradient or an asymmetry that the structure's symmetry forbids. Where it makes a site's atoms differ, the largest is given. An NQR line leaves out the hyperfine field of that order, which would split it.", "The remaining notes are on the crystal's structure and ground state.", "r²SCAN+rVV10 can give a metal moments that are too large, or that the real one lacks, and can choose the wrong order."], "caution": "Some of these results are doubtful; see the notes after them.", "values": {"sites": {"Fe": {"Vzz_1e21_V_per_m2": 12.4, "asymmetry": 0.08}, "Cr": {"Vzz_1e21_V_per_m2": 0.64, "asymmetry": 0.8, "Vzz_axis": "at 88° to its shortest bond (to Te)", "isotope": "53Cr", "quadrupole_coupling_size_MHz": 2.32, "highest_NQR_line_MHz": 1.28}, "Te1": {"Vzz_1e21_V_per_m2": 19.8, "asymmetry": 0.03}, "Te2": {"Vzz_1e21_V_per_m2": -15.6, "asymmetry": 0.65}}}, "structure": {"cell": {"a": 5.866, "b": 3.939, "c": 6.622, "beta": 90.68}, "sites": [["Fe", "1a", 0, 0, 0], ["Cr", "1f", 0, 0.5, 0.5], ["Te", "2m", 0.2562, 0, 0.6706], ["Te", "2n", 0.239, 0.5, 0.158]], "relaxed_in": "r²SCAN+rVV10", "starting_structure": "a calculated one from the Alexandria database"}, "ground_state": {"method": "r²SCAN+rVV10", "program": "dft", "energy_above_hull_meV_per_atom": 32, "magnetic_order": "antiferromagnetic"}, "notes_on_the_results": {"notes": ["By Löwdin's projections, Cr's d orbitals hold 4.93 electrons, and dxy + dx²−y² − (dxz + dyz)/2 − dz² is +0.02, with z along the axis of Vzz. These counts move charge from anions to cations, so they compare only between sites with like neighbours, and to about 0.03 electron. A positive imbalance makes Vzz more positive, but uneven p orbitals, which aren't counted, often outweigh it.", "At Fe, Te1 and Te2, a coarser mesh of k-points may change the gradient by up to a quarter, or by 0.04 × 10²¹ V/m² where it is small."]}, "run_times": {"this_property": ["r²SCAN+rVV10 single point with electric field gradients, 2 runs (12 atoms, spin-polarised): 81 s (270 k-points) and 2.0 min (616 k-points) on 16 vCPUs (AMD EPYC).", "r²SCAN+rVV10 single point (12 atoms, 270 k-points, spin-polarised): 2.3 min on 16 vCPUs (AMD EPYC).", "Together these used 90 vCPU-minutes."]}}